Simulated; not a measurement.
{"step": "Ir(MeCp)* → Ir* + (MeCp)*", "abbreviations": {"MeCp": "methylcyclopentadienyl, C6H7"}, "face": "Ir(100)", "about": "Part of a network of reactions for the thermal atomic layer deposition of Ir on itself. The slab was cut from the crystal at rev-vdW-DF2's lattice (a = 3.859 Å), and is 7.7 Å thick, with its lowest 60% of atoms held. In rev-vdW-DF2 its surface energy is 22% above that of the lowest face that was tried, (111). In rev-vdW-DF2's tests of this slab with Cl, CO and an adatom, a finer k-mesh than the energies' moved an energy of adsorption by up to 0.009 eV (0.5%), a wider cell (where the site was the same) by 0.02 eV (0.9%), and more held layers by 0.06 eV (3.3%), where the percentages are of those energies' mean size. This face is as it was cut. A real clean Ir(100) takes on a denser, nearly hexagonal top layer, which many adsorbates undo, and which wasn't calculated.", "method": "Plane-wave PAW DFT in our DFT code. rev-vdW-DF2 made the structures and vibrations, from starts that learned potentials proposed, and r²SCAN+rVV10, optB88-vdW and RPBE are single points on those structures. optB88-vdW is close kin to rev-vdW-DF2, so their agreement shows little, and RPBE has no dispersion, so it binds large fragments too weakly. A star marks what is adsorbed. Each fragment is alone in its cell on a clean face, where a film that grows is crowded and rough. Energies are electronic, with no zero-point energy unless they say so. The slab is Ir80, with its lowest 48 atoms held, in a cell of 1.19 nm² by 25 Å, with a dipole correction. Its k-mesh is 2×2 shifted for structures and 3×3 shifted for energies, which are extrapolated from a Gaussian smearing of 0.2 eV. Each energy had a search for lower electronic states. rev-vdW-DF2's also tested for a magnet, and the other methods have spin only where it found one. Wavenumbers are with the slab held still, so by the reduced mass the stretch of a bond to one of its atoms is too low, by up to about half where that atom is much the lighter. Reactants and products are each at their lowest found, and apart, from runs that aren't among those timed here. Atoms count as bonded within 1.22 times the sum of their covalent radii plus 0.1 Å, and hollows of different stacking aren't told apart.", "search": "The learned potential PET-MAD began 32 scans, and refined the lowest, which it also tried at 24 other places. Another learned potential climbed from 32 copies of the lowest tops. DFT tried 3 of the lowest paths, and a lower one may exist. Moves between sites and conformers are taken to be faster than the step. One calculator jumped between all these structures, which is the likely cause of any warning on its trajectory's energy.", "known_errors": ["Against 15 barriers of small molecules on Ru, Rh, Ir and NiAl, derived from measurements (three are those of functionals that match molecular beams, one of them RPBE), the mean absolute error was 0.41 eV (46% of the mean size) in rev-vdW-DF2, 0.50 (55%) in r²SCAN+rVV10, 0.35 (39%) in optB88-vdW and 0.16 (18%) in RPBE. On average rev-vdW-DF2 put the 7 from the gas 0.56 eV (77%) too low, the 5 splittings on the surface 0.29 eV (31%) too low and the 3 recombinations 0.28 eV (22%) too high. In rev-vdW-DF2, 29 differences between them of over 0.2 eV (0.87 on average) were 58% off, and 86% had the right sign. So rev-vdW-DF2 missed our pass mark (0.2 eV and 25%, with differences under 50% off and 85% right in sign). RPBE met it. Trends between faces are barely tested. No measured case had a halogen, a precursor or a large ligand, or was on Mo or a silicide.", "In all 26 whole reactions that were checked against tabulated enthalpies (of metal halides, carbonyls and RuO₄), all four methods put the way from the gaseous precursor to the film too far uphill, by a mean 1.6 to 1.9 eV a molecule (47% to 57% of the mean size). Their spread doesn't show this error, and how it's shared among the steps is unknown.", "A random 162 steps were searched again on PET-MAD alone, about three times as hard and from another seed. In rev-vdW-DF2 its top was over 0.1 eV lower (about 14% of a typical barrier) in 24, and that much higher in 11. Only 10 of the lower ones were converged saddles that lead to the products, and those were at most 0.5 eV lower.", "As a test of the program alone, VASP made r²SCAN+rVV10 single points on the same structures for 1099 steps of smaller fragments without spin. Its barriers differed from our DFT code's by a mean 0.004 eV (0.6% of their mean size), and by at most 0.03."], "outcome": "The top is a saddle that was converged on DFT's forces, with a negative curvature along its mode. DFT relaxations from its two sides gave the structures before and after it. Those could stop at 0.05 eV/Å, so either may be a shelf and no true minimum.", "top_above_the_reactants_eV": {"rev-vdW-DF2": 1.47, "r²SCAN+rVV10": 1.5, "optB88-vdW": 1.47, "RPBE": 2.08, "range": "0.61 eV, 37% of their mean size (0.03 eV without RPBE)"}, "reaction_energy_eV": {"rev-vdW-DF2": -0.06, "r²SCAN+rVV10": -0.05, "optB88-vdW": -0.02, "RPBE": 0.58, "range": "0.64 eV, 361% of their mean size (0.04 eV without RPBE)", "signs": "differ, but only by RPBE's"}, "rates": {"about": "By transition-state theory, at kT/h over the highest in free energy of the top and the two sides, with no tunnelling, diffusion or count of equivalent paths. Where two fragments meet, a constant is per site, and is to be multiplied by both coverages. The adsorbate's atoms vibrate harmonically on a rigid slab, with imaginary modes and those under 50 cm⁻¹ raised to that, which understates the entropy of what is loosely bound.", "°C": [200, 300, 400], "forward": {"rev-vdW-DF2_zero_point_change_to_the_top_eV": -0.12, "rev-vdW-DF2_prefactor_over_the_top_at_300_°C_per_s": "5.4e+11", "log10_rate_constant_per_s": {"rev-vdW-DF2": [-2.7, -0.2, 1.6], "r²SCAN+rVV10": [-3.0, -0.4, 1.4], "optB88-vdW": [-2.7, -0.2, 1.6], "RPBE": [-9.2, -5.5, -2.9], "range": [6.5, 5.3, 4.5], "range_without_RPBE": [0.3, 0.2, 0.2]}}, "backward": {"rev-vdW-DF2_zero_point_change_to_the_top_eV": -0.06, "rev-vdW-DF2_prefactor_over_the_top_at_300_°C_per_s": "4.1e+12", "log10_rate_constant_per_s": {"rev-vdW-DF2": [-3.1, -0.3, 1.6], "r²SCAN+rVV10": [-3.2, -0.4, 1.6], "optB88-vdW": [-2.7, 0.0, 1.9], "RPBE": [-2.7, 0.0, 1.9], "range": [0.5, 0.4, 0.3], "range_without_RPBE": [0.5, 0.4, 0.3]}}}, "in_rev-vdW-DF2": {"apart": {"Ir(MeCp)*": "Ir to 4 Ir", "Ir*": "Ir to 4 Ir", "(MeCp)*": "C to 1 Ir (×5)"}, "along_the_path": {"before": {"eV_against_the_top_on_the_structures_mesh": -0.95, "parting_Ir1–C6_Å": 2.06, "bonded": "Ir to 4 Ir; C to 1 Ir (×4)"}, "top": {"eV_against_the_top_on_the_structures_mesh": 0.0, "parting_Ir1–C6_Å": 3.33, "bonded": "Ir to 4 Ir; C to 1 Ir (×3)"}, "after": {"eV_against_the_top_on_the_structures_mesh": -1.46, "parting_Ir1–C6_Å": 4.49, "bonded": "Ir to 4 Ir; C to 1 Ir (×5)"}}, "at_the_top": {"bonds_to_the_slab_Å": {"Ir1–Ir(s)": [2.54, 2.56, 2.57, 2.58], "C7–Ir(s)": [2.23], "C9–Ir(s)": [2.23], "C11–Ir(s)": [2.19]}, "own_bonds_Å": {"C2–H3": 1.16, "C2–C6": 1.48, "C6–C7": 1.46, "C7–C9": 1.45, "C9–C11": 1.5, "C6–C13": 1.38, "C11–C13": 1.46}, "bader_charge_e": -0.16, "bader_charges_e": {"Ir1": -0.07, "C2": -0.02, "C6": 0.0, "C7": -0.09, "C9": -0.14, "C11": -0.11, "C13": -0.04}, "work_function_eV": {"clean": 5.81, "with_it": 4.54}, "d_band_centre_of_the_bonded_atoms_when_clean_eV": -2.02, "largest_move_of_a_slab_atom_Å": 0.14, "wavenumbers_cm-1": "54i 69 84 95 137 148 165 216 279 315 361 396 547 572 600 754 788 805 835 869 900 915 927 956 993 1027 1173 1193 1240 1265 1290 1313 1376 1468 1485 2314 2821 2943 2991 2996 3082 3116", "structure_Å": "Ir1 0.00 0.00 1.71; C2 -0.74 -1.78 3.58; H3 -1.25 -1.04 2.85; H4 -1.52 -1.86 4.35; H5 0.15 -1.33 4.05; C6 -0.42 -3.07 2.92; C7 -1.40 -3.99 2.36; H8 -2.45 -4.00 2.69; C9 -0.69 -5.18 1.92; H10 -1.09 -6.19 2.16; C11 0.77 -4.89 2.06; H12 1.44 -5.69 2.38; C13 0.84 -3.59 2.73; H14 1.78 -3.13 3.06; Ir(s) -1.40 -1.36 0.02; Ir(s) -1.39 1.37 0.06; Ir(s) 1.40 -1.37 0.04; Ir(s) 1.38 1.36 0.07; Ir(s) -1.41 -4.06 0.13; Ir(s) 1.39 -4.14 0.09"}}, "run_times": ["a search for a fragment's poses with the learned potential PET-MAD (94 atoms): 675 s on 16 vCPUs (Intel Xeon).", "a search for a step's saddles with the learned potential PET-MAD (94 atoms): 1,889 s on 16 vCPUs (Intel Xeon).", "rev-vdW-DF2 search for a saddle and its ends in our DFT code, with the learned potential PET-MAD choosing the steps, 2 runs (94 atoms): 843 to 3,910 s each on 16 vCPUs (AMD EPYC, Intel Xeon).", "rev-vdW-DF2 relaxation of a slab in our DFT code (80 atoms): 58 s on 16 vCPUs (Intel Xeon).", "rev-vdW-DF2 single point on a slab in our DFT code, with a search for lower electronic states, 3 runs (80 to 94 atoms): 29 to 641 s each on 16 vCPUs (AMD EPYC).", "r²SCAN+rVV10 single point on a slab in our DFT code, with a search for lower electronic states, 2 runs (80 to 94 atoms): 193 to 447 s each on 16 vCPUs (AMD EPYC, Intel Xeon).", "optB88-vdW single point on a slab in our DFT code, with a search for lower electronic states, 2 runs (80 to 94 atoms): 49 to 91 s each on 16 vCPUs (AMD EPYC).", "RPBE single point on a slab in our DFT code, with a search for lower electronic states, 2 runs (80 to 94 atoms): 56 to 117 s each on 16 vCPUs (AMD EPYC, Intel Xeon).", "searches for saddles and their ends with a learned potential, and not DFT (94 atoms): 22 s on one shared H100.", "rev-vdW-DF2 force constants of an adsorbate by finite differences in our DFT code, 3 runs (94 atoms): 524 to 1,741 s each on 16 vCPUs (AMD EPYC, Intel Xeon)."]}